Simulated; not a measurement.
{"formula": "SiC", "space_group": "P6_3mc", "property": "a dopant's or impurity's charge states, levels and formation energy", "of": {"defect": "I on C's site", "site": ["C", "2b", "1/3", "2/3", 0.4381]}, "series": ["Guests on C's site in SiC (P6_3mc)", "I on C's site in different crystals"], "results": {"r²SCAN": {"method": {"name": "r²SCAN supercell at one k-point, searched from several starting structures in PBEsol, corrected for its size, and set against HSE06's band edges, with the energies of the states that are stable or nearly so from a larger supercell of 184 atoms", "program": "VASP 6.6.1 for the supercells and the alignment of the band edges, and our DFT code for the host's permittivities, gap in HSE06 and competing phases, with our own scripts for the search, the relaxations and the size correction", "known_error": "As it's run here, against 16 measured levels of s and p elements on a site (12 in Si or Ge), this method was 0.09 eV off on average, or 7% of the gap (34% at worst), where guessing mid-gap is 31% off. That passed our mark. It gave no value for 2 more. The tests of the method as it's run here weren't blind: the calculation, and our rules for which values count, were refined after results on those cases had been seen, though nothing was fitted to them. Formation energies were checked only for 8 interstitial 3d metals in Si, and were 0.43 eV (16%) from measured ones on average, and mostly too low.", "formation_energies": "They are VASP's, all lowered by 0.05 eV, which is our DFT code's difference from it on single points at a charge of +3, each with its own elements. That is because VASP's PAW files here are lighter."}, "values": {"host_band_gap_in_HSE06_eV": 3.14, "stable_charges": null, "transition_levels": [{"charges": "+3/+2", "above_valence_band_eV": null, "below_conduction_band_eV": null}], "formation_energy_with_fermi_level_at_valence_band_top_eV": {"+3": 5.0, "+2": null}, "formation_energy_with_fermi_level_in_mid_gap_eV": null, "growth_for_these_energies": {"favours_the_defect": "most", "chemical_potentials_from_elements_at_0_K_eV": {"I": -1.06, "C": -0.59}, "in_equilibrium_with": ["I₂ gas at 1000 K and 1 bar", "elemental Si"]}, "unpaired_electrons": {"+3": 0, "+2": 1}}, "bader_charges": {"method": "Bader's partition of r²SCAN's density in our DFT code, on VASP's structures and spins, in units of e. They are usually much smaller than formal charges.", "by_the_cell's_charge": {"+3": {"guest": -0.85, "atom_that_it_replaces": -2.89, "nearest_neighbours": [{"element": "Si", "count": 4, "mean_charge": 2.84, "in_the_perfect_crystal": 2.89}]}, "0": {"guest": -0.76, "atom_that_it_replaces": -2.89, "nearest_neighbours": [{"element": "Si", "count": 4, "mean_charge": 2.57, "in_the_perfect_crystal": 2.89}]}, "−1": {"guest": -0.75, "atom_that_it_replaces": -2.89, "nearest_neighbours": [{"element": "Si", "count": 4, "mean_charge": 2.45, "in_the_perfect_crystal": 2.89}]}}}, "second_code": {"method": "Our DFT code repeated the stable states in r²SCAN as single points on VASP's structures and spins, with its own PAW files and its own energies of the elements. It then searched each for a lower electronic state, with the spin free and the atoms held. The structures, the band edges, any change in a larger supercell and any hydrogen-like estimate are taken from the first calculation, so those aren't checked. For a localised carrier only the closed shell at its structure was repeated, since its energy is taken from that.", "search_by_charge": {"+3": "It found no state more than 0.05 eV lower.", "0": "It found no state more than 0.05 eV lower.", "−1": "It found no state more than 0.05 eV lower."}}}, "HSE06": {"method": {"name": "HSE06 supercell at one k-point, with the atoms relaxed from where r²SCAN left them after a search in PBEsol, and also from where the other hybrid did, and corrected for its size, with r²SCAN's changes of energy in a larger supercell of 184 atoms", "program": "Our DFT code, after the semilocal runs in VASP 6.6.1, with our own scripts for the search, the relaxations and the size correction", "known_error": "As it's run here, against 18 measured levels of s and p elements on a site (13 in Si or Ge), this method was 0.08 eV off on average, or 9% of the gap (36% at worst), and mostly too high, where guessing mid-gap is 32% off. That passed our mark. The tests of the method as it's run here weren't blind: the calculation, and our rules for which values count, were refined after results on those cases had been seen, though nothing was fitted to them."}, "values": {"host_band_gap_eV": 3.14, "stable_charges": null, "transition_levels": [{"charges": "+3/+2", "above_valence_band_eV": 1.75, "below_conduction_band_eV": 1.39}, {"charges": "+2/+1", "above_valence_band_eV": null, "below_conduction_band_eV": null}, {"charges": "+1/0", "above_valence_band_eV": null, "below_conduction_band_eV": null}, {"charges": "0/-1", "above_valence_band_eV": 2.75, "below_conduction_band_eV": 0.39}]}}, "DD-RSH-CAM": {"method": {"name": "DD-RSH-CAM supercell at one k-point, with the atoms relaxed from where r²SCAN left them after a search in PBEsol, and also from where the other hybrid did, and corrected for its size, with r²SCAN's changes of energy in a larger supercell of 184 atoms", "program": "Our DFT code, after the semilocal runs in VASP 6.6.1, with our own scripts for the search, the relaxations and the size correction", "known_error": "As it's run here, against 16 measured levels of s and p elements on a site (13 in Si or Ge), this method was 0.10 eV off on average, or 10% of the gap (42% at worst), and mostly too high, where guessing mid-gap is 31% off. That passed our mark. It gave no value for 2 more. The tests of the method as it's run here weren't blind: the calculation, and our rules for which values count, were refined after results on those cases had been seen, though nothing was fitted to them."}, "values": {"host_band_gap_eV": 3.34, "stable_charges": null, "transition_levels": [{"charges": "+3/+2", "above_valence_band_eV": 1.86, "below_conduction_band_eV": 1.48}, {"charges": "+2/+1", "above_valence_band_eV": null, "below_conduction_band_eV": null}, {"charges": "+1/0", "above_valence_band_eV": null, "below_conduction_band_eV": null}, {"charges": "0/-1", "above_valence_band_eV": 2.89, "below_conduction_band_eV": 0.45}], "capture_of_a_carrier": {"charge_before": 2, "captures": "hole", "zero_phonon_line_eV": 1.86, "relaxation_energy_eV": 0.46, "mean_phonon_energy_meV": 73, "huang_rhys_factor": 6.3, "classical_barrier_to_nonradiative_capture_eV": 1.06, "emission_peak_if_radiative_eV": 1.4, "emission_width_at_300_K_eV": 0.46}}}}, "explaining_quantities": {"about": "These are for the first supercell, and the charges that came out stable, except those whose energy is only an estimate. Each functional relaxes from the last one's structure, and stops once it's predicted to gain under 8 meV more (16 in r²SCAN, after its first step), so distances may be a few hundredths of an Å off its own minimum, or still the last one's. One k-point can split bonds that should be equal, by as much as 6% for a soft centre in a narrow gap, and so a splitting of that size doesn't show a real distortion. A guest's move off its site may be false too. Orbitals are Kohn–Sham ones at the supercell's one k-point, which misses the band edges, and count from that functional's own valence-band top with no correction for the cell's charge, so they aren't transition levels. The nearest atoms needn't all be bonded.", "host_band_edges_on_r²SCAN's_structure_with_the_mean_potentials_aligned": {"r²SCAN": {"valence_band_top_eV": 0.0, "conduction_band_bottom_eV": 2.61}, "HSE06": {"valence_band_top_eV": -0.48, "conduction_band_bottom_eV": 2.66}}, "host_static_permittivity_in_r²SCAN_principal_values": [9.8, 9.8, 10.4], "r²SCAN": {"moments_and_shares": "within VASP's atomic spheres", "nearest_atoms_of_the_replaced_atom_Å": {"Si": [1.88, 1.88, 1.88, 1.89]}, "by_charge": {"+3": {"is_settled": false, "nearest_atoms_Å": {"Si": [2.38, 2.38, 2.38, 2.39]}, "guest_off_its_site_Å": 0.01, "largest_move_of_a_host_atom_Å": 0.51, "the_cell's_moment_μB": 0, "highest_filled_orbital": {"eV": -0.29, "percent_on_the_guest": 1}, "lowest_empty_orbital": {"eV": 2.19, "percent_on_the_guest": 7}}, "+2": {"is_settled": false, "nearest_atoms_Å": {"Si": [2.4, 2.4, 2.41, 2.52]}, "guest_off_its_site_Å": 0.09, "largest_move_of_a_host_atom_Å": 0.73, "percent_of_the_trapped_carrier_on_the_guest": 5}, "0": {"is_settled": false, "nearest_atoms_Å": {"Si": [2.41, 2.46, 2.51, 2.56]}, "guest_off_its_site_Å": 0.04, "largest_move_of_a_host_atom_Å": 0.68, "the_cell's_moment_μB": 1, "moment_on_the_guest_μB": 0.02, "highest_filled_orbital": {"eV": 1.91, "percent_on_the_guest": 5}, "lowest_empty_orbital": {"eV": 2.73, "percent_on_the_guest": 7}}, "-1": {"is_settled": false, "nearest_atoms_Å": {"Si": [2.4, 2.45, 2.5, 2.66]}, "guest_off_its_site_Å": 0.07, "largest_move_of_a_host_atom_Å": 0.81, "the_cell's_moment_μB": 0, "highest_filled_orbital": {"eV": 1.96, "percent_on_the_guest": 6}, "lowest_empty_orbital": {"eV": 2.78, "percent_on_the_guest": 7}}}}, "HSE06": {"moments_and_shares": "Hirshfeld's and Voronoi's, in our DFT code", "nearest_atoms_of_the_replaced_atom_Å": {"Si": [1.88, 1.88, 1.88, 1.89]}, "by_charge": {"+3": {"is_settled": false, "nearest_atoms_Å": {"Si": [2.4, 2.4, 2.4, 2.41]}, "guest_off_its_site_Å": 0.02, "largest_move_of_a_host_atom_Å": 0.54, "the_cell's_moment_μB": 0, "highest_filled_orbital": {"eV": -0.3, "percent_on_the_guest": 1}, "lowest_empty_orbital": {"eV": 2.69, "percent_on_the_guest": 3}}, "+2": {"is_settled": false, "nearest_atoms_Å": {"Si": [2.39, 2.41, 2.42, 2.51]}, "guest_off_its_site_Å": 0.09, "largest_move_of_a_host_atom_Å": 0.71, "the_cell's_moment_μB": 1, "moment_on_the_guest_μB": 0.03, "highest_filled_orbital": {"eV": 1.84, "percent_on_the_guest": 2}, "lowest_empty_orbital": {"eV": 2.8, "percent_on_the_guest": 2}}, "+1": {"is_settled": false, "nearest_atoms_Å": {"Si": [2.4, 2.41, 2.51, 2.52]}, "guest_off_its_site_Å": 0.09, "largest_move_of_a_host_atom_Å": 0.69, "the_cell's_moment_μB": 0, "highest_filled_orbital": {"eV": 1.99, "percent_on_the_guest": 2}, "lowest_empty_orbital": {"eV": 3.22, "percent_on_the_guest": 4}}, "0": {"is_settled": false, "nearest_atoms_Å": {"Si": [2.4, 2.47, 2.52, 2.55]}, "guest_off_its_site_Å": 0.08, "largest_move_of_a_host_atom_Å": 0.68, "the_cell's_moment_μB": 1, "moment_on_the_guest_μB": 0.03, "highest_filled_orbital": {"eV": 2.24, "percent_on_the_guest": 3}, "lowest_empty_orbital": {"eV": 3.31, "percent_on_the_guest": 2}}, "-1": {"is_settled": false, "nearest_atoms_Å": {"Si": [2.39, 2.4, 2.58, 2.64]}, "guest_off_its_site_Å": 0.12, "largest_move_of_a_host_atom_Å": 0.82, "the_cell's_moment_μB": 0, "highest_filled_orbital": {"eV": 2.1, "percent_on_the_guest": 2}, "lowest_empty_orbital": {"eV": 3.4, "percent_on_the_guest": 4}}}}, "DD-RSH-CAM": {"moments_and_shares": "Hirshfeld's and Voronoi's, in our DFT code", "nearest_atoms_of_the_replaced_atom_Å": {"Si": [1.88, 1.88, 1.88, 1.89]}, "by_charge": {"+3": {"is_settled": false, "nearest_atoms_Å": {"Si": [2.4, 2.4, 2.4, 2.42]}, "guest_off_its_site_Å": 0.02, "largest_move_of_a_host_atom_Å": 0.54, "the_cell's_moment_μB": 0, "highest_filled_orbital": {"eV": -0.3, "percent_on_the_guest": 1}, "lowest_empty_orbital": {"eV": 2.92, "percent_on_the_guest": 3}}, "+2": {"is_settled": false, "nearest_atoms_Å": {"Si": [2.39, 2.41, 2.42, 2.5]}, "guest_off_its_site_Å": 0.09, "largest_move_of_a_host_atom_Å": 0.7, "the_cell's_moment_μB": 1, "moment_on_the_guest_μB": 0.03, "highest_filled_orbital": {"eV": 1.85, "percent_on_the_guest": 2}, "lowest_empty_orbital": {"eV": 3.02, "percent_on_the_guest": 2}}, "+1": {"is_settled": false, "nearest_atoms_Å": {"Si": [2.41, 2.43, 2.49, 2.5]}, "guest_off_its_site_Å": 0.09, "largest_move_of_a_host_atom_Å": 0.67, "the_cell's_moment_μB": 0, "highest_filled_orbital": {"eV": 2.14, "percent_on_the_guest": 2}, "lowest_empty_orbital": {"eV": 3.48, "percent_on_the_guest": 3}}, "0": {"is_settled": false, "nearest_atoms_Å": {"Si": [2.41, 2.45, 2.52, 2.55]}, "guest_off_its_site_Å": 0.07, "largest_move_of_a_host_atom_Å": 0.68, "the_cell's_moment_μB": 1, "moment_on_the_guest_μB": 0.03, "highest_filled_orbital": {"eV": 2.23, "percent_on_the_guest": 2}, "lowest_empty_orbital": {"eV": 3.53, "percent_on_the_guest": 2}}, "-1": {"is_settled": false, "nearest_atoms_Å": {"Si": [2.4, 2.4, 2.58, 2.64]}, "guest_off_its_site_Å": 0.12, "largest_move_of_a_host_atom_Å": 0.81, "the_cell's_moment_μB": 0, "highest_filled_orbital": {"eV": 2.1, "percent_on_the_guest": 2}, "lowest_empty_orbital": {"eV": 3.65, "percent_on_the_guest": 4}}}}}, "structure": {"host": {"relaxed_in": "r²SCAN", "relaxed_by": "our DFT code", "cell": {"a": 3.078, "c": 10.077}, "sites": [["Si", "2a", 0, 0, 0], ["Si", "2b", "1/3", "2/3", 0.2501], ["C", "2a", 0, 0, 0.1874], ["C", "2b", "1/3", "2/3", 0.4381]], "starting_structure": "a calculated one from the Alexandria database"}, "defect_in_r²SCAN": {"supercell_vectors_Å": [[0.0, 0.0, 10.077], [9.233, 5.331, 0.0], [0.0, 10.662, 0.0]], "the_16_nearest_atoms_from_the_guest_by_charge_Å": {"+3, not settled": [["Si", 0.0, -2.24, 0.8], ["Si", -1.94, 1.12, 0.81], ["Si", 1.94, 1.12, 0.8], ["Si", 0.0, 0.0, -2.39], ["C", -3.14, 0.01, 0.01], ["C", -1.56, -2.72, 0.01], ["C", 1.57, -2.72, 0.01], ["C", -1.57, 2.72, 0.01], ["C", 3.14, 0.01, 0.01], ["C", 1.58, 2.72, 0.01], ["C", 0.0, -1.82, -2.58], ["C", -1.57, 0.91, -2.58], ["C", 0.0, -1.82, 2.58], ["C", 1.58, 0.91, -2.58], ["C", -1.57, 0.91, 2.58], ["C", 1.58, 0.91, 2.58]], "+2, not settled": [["Si", -1.93, 1.21, 0.76], ["Si", 0.01, 0.08, -2.4], ["Si", 1.94, 1.2, 0.76], ["Si", 0.01, -2.37, 0.84], ["C", -1.58, -2.63, -0.05], ["C", 0.01, -1.71, 2.56], ["C", 1.6, -2.63, -0.05], ["C", -3.13, 0.09, -0.03], ["C", 0.01, -1.73, -2.62], ["C", -1.57, 1.0, 2.54], ["C", 1.59, 1.0, 2.54], ["C", 3.16, 0.09, -0.03], ["C", -1.56, 0.99, -2.61], ["C", -1.56, 2.81, -0.03], ["C", 1.59, 0.99, -2.61], ["C", 1.59, 2.8, -0.03]], "0, not settled": [["Si", 1.97, 1.12, 0.8], ["Si", 0.05, -2.31, 0.83], ["Si", -2.03, 1.21, 0.85], ["Si", 0.04, 0.01, -2.56], ["C", -3.11, -0.01, 0.0], ["C", -1.54, -2.71, 0.0], ["C", -1.52, 0.91, 2.59], ["C", -1.51, 2.75, -0.01], ["C", -1.56, 0.94, -2.57], ["C", 0.04, -1.8, 2.58], ["C", 0.04, -1.84, -2.56], ["C", 1.63, -2.71, 0.0], ["C", 1.61, 0.92, 2.58], ["C", 1.61, 2.74, 0.01], ["C", 1.64, 0.93, -2.56], ["C", 3.19, 0.0, 0.01]], "-1, not settled": [["Si", 1.96, 1.12, 0.83], ["Si", 0.05, -2.29, 0.86], ["Si", -2.01, 1.2, 0.89], ["Si", 0.05, 0.01, -2.66], ["C", -3.1, -0.01, 0.03], ["C", -1.56, 0.94, -2.51], ["C", 0.05, -1.85, -2.51], ["C", -1.54, -2.71, 0.04], ["C", -1.51, 2.76, 0.03], ["C", 1.66, 0.94, -2.5], ["C", -1.51, 0.91, 2.62], ["C", 1.64, -2.71, 0.04], ["C", 0.05, -1.8, 2.62], ["C", 1.62, 2.74, 0.05], ["C", 3.19, 0.0, 0.04], ["C", 1.62, 0.92, 2.61]]}}}, "notes": {"on all the methods": ["Charges from +3 to −3 were calculated, in a supercell of 96 atoms whose images lie 10.1 Å apart. There, at one mean-value k-point, away from Γ, VASP relaxed 92 defect structures with PBEsol, and then, with r²SCAN, the best at each charge that the defect held. A relaxation stops, often at its first step in the second functional, once it is predicted to gain under 4 meV more in the first or 8 meV in the second (16 after its first step), and that gain is counted. One that runs out of steps may have up to 50 meV left. The size correction (after Kumagai and Oba) uses a static permittivity of 9.8 to 10.4 by axis. Of the structures in PBEsol, 48 began from random distortions on the reported site, at charges of +3, +2, +1, 0, −1 and −2. Where PBEsol left other forms near the best there, the lowest few were relaxed in r²SCAN too. That stage found no clearly lower state that is counted. Each of two sites of C had its own search through the charges. The numbers here are for the site C2, on which the defect costs least in r²SCAN, to within 0.05 eV, at a charge of 0.", "The levels on the other site are only for information, and are from r²SCAN's energies in the first supercell, counted from HSE06's valence-band top. On C1 it costs 0.01 eV more in mid-gap, and has (+3/+2) at 1.57 eV; (+2/+1) unsettled at 2.38 eV; (+1/0) shallow, about 0.048 eV from the conduction-band bottom by a hydrogen-like model.", "Only the nearest neighbours are listed, so longer bonds may be left out.", "An element's sites are numbered in the order in which the structure lists them.", "Every value leaves out spin–orbit coupling, which in r²SCAN hardly changes the host's gap.", "The host was relaxed with its symmetry kept. On a coarser k-mesh that both codes took, VASP's gap with the supercell's PAW files differs from our DFT code's in HSE06 by +0.004 eV (+0.1%), and in DD-RSH-CAM by +0.027 eV (+0.8%).", "DD-RSH-CAM's share of exact exchange comes from the electronic permittivity in r²SCAN, and wasn't made self-consistent. Fitted to the screening in the random-phase approximation on r²SCAN's bands, its inverse range is 1.45 Å⁻¹.", "The search can still miss a lower structure. In 91 settled defects of a random sample, twelve further random starting structures at each charge that they held lowered the least energy at some Fermi level by over 0.1 eV in 11, in r²SCAN's first supercell. The median of those falls was 0.4 eV (17% of the gap), and the largest 1.9 eV. Counting unstable charges too, 27 of 424 states fell by over 0.1 eV. This record's values include no such further random structures.", "To scale any error here, 0.1 eV is 3.2% of this crystal's gap in HSE06. The tests and other runs of ours that the methods' notes cite mostly used earlier builds of the programs."], "on r²SCAN": ["Aligned by the mean electrostatic potential, HSE06's valence-band top lies 0.48 eV below r²SCAN's, and its conduction-band bottom 0.05 eV above r²SCAN's, whose gap is 2.61 eV with the supercell's settings. Unless it is said below, a deep level stays put while those edges move, so its depth changes by that edge's shift.", "With r²SCAN, VASP also relaxed the states that are stable or nearly so in a larger supercell, of 184 atoms whose images lie 13.0 Å apart, and corrected them likewise. That changed their energies by −0.15 eV at +3, −0.05 eV at +2, +0.01 eV at +2 with the electron trapped, +0.30 eV at +1, +0.10 eV at 0, +0.05 eV at −1 and −0.06 eV at −2. The results include those changes, while the structures are the first cell's. Any other charge takes the change of the nearest one that was repeated without a trapped carrier. Counting from the valence-band top, the first cell alone gave (+3/+2) at 1.42 eV; (+2/+1) unsettled at 2.26 eV; (+1/0) at 2.54 eV; (0/−1) at 2.98 eV. Not all of that is settled. A still larger cell might move (+3/+2) by up to as much again, either way.", "The charges' crossing (+3/0) lies 2.16 eV above the valence-band top.", "At a charge of +3, it has 4 Si at 2.38 Å, where C had 4 Si at 1.89 Å. At a charge of 0, with one unpaired electron and 38% of the atoms' spin on one Si, it has 4 Si at 2.41 to 2.56 Å, where C had 4 Si at 1.89 Å. At a charge of −1, it has 4 Si at 2.40 to 2.66 Å, where C had 4 Si at 1.89 Å, and 2 Si atoms have moved 0.6 to 0.8 Å away from the defect's site. At a charge of +2 the defect has the localised electron. 28% of its orbital is on one Si. The Si's 3 bonds to C, of 1.82 Å, lengthen by 0.02 Å, and its bond to I, of 2.38 Å, lengthens by 0.14 Å. The Si moves 0.22 Å relative to those neighbours.", "The following capture's numbers are only for information, and aren't settled, since the energy of one of its two charges isn't. At a charge of +2 the defect can capture a hole from the valence-band top, which frees 1.58 eV. The atoms then move, by 1.6 amu^½ Å in mass-weighted distance, and give 0.64 eV to phonons, so the emission peaks at 0.94 eV. That relaxation includes its change of +0.06 eV from the first supercell to the larger one in r²SCAN, since that cell changed the two charges' energies unequally. Of the first supercell's 0.58 eV, 0.08 eV is the correction for the cell's size, mostly for the ions' polarisation beyond it. The motion and its forces are only those within the cell. By the forces that set off that motion, the phonons' mean energy is 71 meV, and so the Huang–Rhys factor is 9.1. That makes the band 0.50 eV wide at half its height in the cold, and 0.53 eV at 300 K. The two states' parabolas cross 0.35 eV up, which is the classical barrier to capture without light. Any error in HSE06's gap passes into these energies.", "The spin isn't settled, since in the first supercell, with two unpaired electrons the charge of −1 lies only about 0.04 eV higher than with none.", "At a charge of +2 the electron is loosely trapped. In our tests such ones came out up to 1.1 eV deeper than in HSE06, so that charge's energy and levels aren't settled. The closed shell at a charge of +1 came out unstable beside a stable open one, from whose structure it may not have been started. So a lower form or spin of it may have been missed, and its energy and levels aren't settled. That charge may be the lowest in mid-gap, so the energy there isn't settled. Whether a charge more negative than +2 is stable isn't known, since that turns on an energy that this method can't give.", "These numbers aren't settled, and are only for information. The charges that came out stable are +3, +2, 0 and −1. With the Fermi level at the valence-band top, the formation energy came out at 6.59 eV at a charge of +2, 9.14 eV at +1, 11.48 eV at 0, 14.42 eV at −1, 17.65 eV at −2 and 21.46 eV at −3. A localised carrier's energy is from an orbital of the distorted cell without it, and moves with its band edge from r²SCAN to HSE06. Counted from the valence-band top, the runs put the level (+3/+2) at 1.58 eV, the level (+2/0) at 2.45 eV and the level (0/−1) at 2.93 eV. In mid-gap the formation energy came out at 9.71 eV.", "I₂ is taken as no richer than at 1000 K and 1 bar, and all else is at 0 K.", "The supercell's shape and volume were held, and the strain around this I reaches its images, so the formation energies may be too high or too low.", "The size correction reaches 2.5 eV in the first supercell, so the energy at a charge of +3 is less sure. HSE06 often makes so wide a gap too narrow, by a few tenths of an eV or, in the widest, by over 2 eV, so levels may lie further from one edge or both than is given, and one just inside the true gap may be missed. The edges' error also passes into the formation energies of charged states, and of those with a shallow or localised carrier.", "The chemical potentials rest on energies at 0 K in r²SCAN, by our DFT code, of the elements, the host and any competing phases, each relaxed within its symmetry and searched for lower magnetic states in small cells. Those phases were picked from lists of known and predicted crystals by earlier calculations and learned potentials' estimates, so one may have been missed. Unmeasured cells that seem to be only the host with a little of the guest weren't counted."], "on HSE06": ["Our DFT code then relaxed the perfect cell and eleven of the defect's structures in HSE06, on the same lattice. The perfect cell's atoms hardly moved. The valence-band top and the gap of 3.14 eV are HSE06's by our DFT code for the crystal's own cell, whose atoms were relaxed likewise, but on a k-mesh and with its symmetry kept. That hardly changed the gap.", "The study in r²SCAN has these doubts. At a charge of +2 the electron is loosely trapped. In our tests such ones came out up to 1.1 eV deeper than in HSE06, so that charge's energy and levels aren't settled. The closed shell at a charge of +1 came out unstable beside a stable open one, from whose structure it may not have been started. So a lower form or spin of it may have been missed, and its energy and levels aren't settled. That charge may be the lowest in mid-gap, so the energy there isn't settled. Whether a charge more negative than +2 is stable isn't known, since that turns on an energy that this method can't give. The hybrid started only from its structures and what those became in the other hybrid, so a level beside a charge of +1 isn't settled here either.", "At each structure's end our DFT code searched for a lower electronic state, with the net spin free. The atoms were held in that search, so it can miss a state that is lower only once they have moved. At a charge of +1 the state that counts is that search's, with opposed moments and no net spin, and lies 0.05 eV below the state with no net spin from which the search began, which is part of its gain on relaxing.", "At a charge of +1 the defect was also relaxed from the structure and spin that it has in DD-RSH-CAM, which gave no clearly lower state that it holds tightly.", "With r²SCAN, VASP also relaxed the states that are stable or nearly so in a larger supercell, of 184 atoms whose images lie 13.0 Å apart, and corrected them likewise. That changed their energies by −0.15 eV at +3, +0.01 eV at +2, +0.30 eV at +1, +0.10 eV at 0, +0.05 eV at −1 and −0.06 eV at −2. HSE06 wasn't run in that cell, and its energies at those charges are given the same changes. A still larger cell might move a level by up to as much again, either way. Any other charge takes the change of the nearest one that was repeated without a trapped carrier. Where its own electron is spread and not trapped, that state takes the change of the one without it.", "Counting from the valence-band top, the study from r²SCAN's energies, in the same gap, has (+3/+2) at 1.58 eV; (+2/0) unsettled at 2.45 eV; (0/−1) at 2.93 eV. That study's energy at a charge of +2 isn't plain r²SCAN's, whose self-interaction tends to spread a carrier. The trapped electron's energy is taken from its orbital, as calculated in the same structure without that carrier. Not all of that study's levels are settled.", "At a charge of +3, it has 4 Si at 2.40 Å, where C had 4 Si at 1.89 Å. At a charge of +2, with one unpaired electron, it has 4 Si at 2.39 to 2.51 Å, where C had 4 Si at 1.89 Å, and one Si atom has moved 0.7 Å away from the defect's site. At a charge of +1, it has 4 Si at 2.40 to 2.52 Å, where C had 4 Si at 1.89 Å. At a charge of 0, with one unpaired electron and 32% of the atoms' spin on three Si, it has 4 Si at 2.40 to 2.55 Å, where C had 4 Si at 1.89 Å. At a charge of −1, it has 4 Si at 2.39 to 2.64 Å, where C had 4 Si at 1.89 Å, and 2 Si atoms have moved 0.8 Å away from the defect's site.", "The defect's own relaxation in HSE06 gained 0.02 eV at +3, 0.01 eV at +2, 0.07 eV at +1, 0.03 eV at 0, 0.11 eV at −1, 0.01 eV at −2 and 0.01 eV at −3. With self-interaction taken out, the study in r²SCAN traps an electron 1.56 eV from the conduction-band bottom, at a charge of +2. Methods can differ by half an eV or more on such a carrier, even on one structure.", "That relaxation includes its change of +0.06 eV from the first supercell to the larger one in r²SCAN, since that cell changed the two charges' energies unequally. Of the first supercell's 0.44 eV, 0.05 eV is the correction for the cell's size, mostly for the ions' polarisation beyond it. The motion and its forces are only those within the cell. By the forces that set off that motion, the phonons' mean energy is 73 meV, and so the Huang–Rhys factor is 6.8. That makes the band 0.45 eV wide at half its height in the cold, and 0.48 eV at 300 K. The two states' parabolas cross 0.79 eV up, which is the classical barrier to capture without light. Any error in HSE06's gap passes into these energies. Stiff modes rule the phonons' mean energy, so the Huang–Rhys factor is a lower bound. This hybrid's light, as it's calculated here, wasn't checked against measurement.", "HSE06 often makes so wide a gap too narrow, by a few tenths of an eV or, in the widest, by over 2 eV, so levels may lie further from one edge or both than is given, and one just inside the true gap may be missed."], "on DD-RSH-CAM": ["Our DFT code then relaxed the perfect cell and eleven of the defect's structures in DD-RSH-CAM, on the same lattice. The perfect cell's atoms hardly moved. The valence-band top and the gap of 3.34 eV are DD-RSH-CAM's by our DFT code for the crystal's own cell, whose atoms were relaxed likewise, but on a k-mesh and with its symmetry kept. That hardly changed the gap. DD-RSH-CAM's share of exact exchange falls from 100% at short range to 15% at long range, which is the inverse of the crystal's electronic permittivity, and is half way between at 0.3 Å.", "The study in r²SCAN has these doubts. At a charge of +2 the electron is loosely trapped. In our tests such ones came out up to 1.1 eV deeper than in HSE06, so that charge's energy and levels aren't settled. The closed shell at a charge of +1 came out unstable beside a stable open one, from whose structure it may not have been started. So a lower form or spin of it may have been missed, and its energy and levels aren't settled. That charge may be the lowest in mid-gap, so the energy there isn't settled. Whether a charge more negative than +2 is stable isn't known, since that turns on an energy that this method can't give. The hybrid started only from its structures and what those became in the other hybrid, so a level beside a charge of +1 isn't settled here either.", "At each structure's end our DFT code searched for a lower electronic state, with the net spin free. The atoms were held in that search, so it can miss a state that is lower only once they have moved. For the states that count it found none more than 0.03 eV lower.", "At a charge of +1 the defect was also relaxed from the structure and spin that it has in HSE06, which gave no clearly lower state that it holds tightly.", "With r²SCAN, VASP also relaxed the states that are stable or nearly so in a larger supercell, of 184 atoms whose images lie 13.0 Å apart, and corrected them likewise. That changed their energies by −0.15 eV at +3, +0.01 eV at +2, +0.30 eV at +1, +0.10 eV at 0, +0.05 eV at −1 and −0.06 eV at −2. DD-RSH-CAM wasn't run in that cell, and its energies at those charges are given the same changes. A still larger cell might move a level by up to as much again, either way. Any other charge takes the change of the nearest one that was repeated without a trapped carrier. Where its own electron is spread and not trapped, that state takes the change of the one without it.", "As the Fermi level rises through the gap, the defect's charge seems to go from +3 to +2, then +1, then 0, then −1. (+3/+2) lies 1.86 eV above the valence-band top and 1.48 eV below the conduction-band bottom. (+2/+1) isn't settled, and came out 2.43 eV above the valence-band top and 0.90 eV below the conduction-band bottom. (+1/0) isn't settled, and came out 2.44 eV above the valence-band top and 0.90 eV below the conduction-band bottom. (0/−1) lies 2.89 eV above the valence-band top and 0.45 eV below the conduction-band bottom.", "Counting from the valence-band top, the study from r²SCAN's energies, in HSE06's gap of 3.1 eV, has (+3/+2) at 1.58 eV; (+2/0) unsettled at 2.45 eV; (0/−1) at 2.93 eV. That puts (+3/+2) 1.56 eV and (0/−1) 0.21 eV below HSE06's conduction-band bottom. That study's energy at a charge of +2 isn't plain r²SCAN's, whose self-interaction tends to spread a carrier. The trapped electron's energy is taken from its orbital, as calculated in the same structure without that carrier. Not all of that study's levels are settled.", "At a charge of +3, it has 4 Si at 2.40 Å, where C had 4 Si at 1.89 Å. At a charge of +2, with one unpaired electron, it has 4 Si at 2.39 to 2.50 Å, where C had 4 Si at 1.89 Å, and one Si atom has moved 0.7 Å away from the defect's site. At a charge of +1, it has 4 Si at 2.41 to 2.50 Å, where C had 4 Si at 1.89 Å. At a charge of 0, with one unpaired electron, it has 4 Si at 2.41 to 2.55 Å, where C had 4 Si at 1.89 Å. At a charge of −1, it has 4 Si at 2.40 to 2.64 Å, where C had 4 Si at 1.89 Å, and 2 Si atoms have moved 0.8 Å away from the defect's site.", "The defect's own relaxation in DD-RSH-CAM gained 0.02 eV at +3, 0.01 eV at +2, 0.02 eV at +1, 0.03 eV at 0, 0.08 eV at −1, 0.01 eV at −2 and 0.01 eV at −3. With self-interaction taken out, the study in r²SCAN traps an electron 1.56 eV from the conduction-band bottom, at a charge of +2. Methods can differ by half an eV or more on such a carrier, even on one structure.", "At a charge of +2 the defect can capture a hole from the valence-band top, which frees 1.86 eV. The atoms then move, by 1.5 amu^½ Å in mass-weighted distance, and give 0.46 eV to phonons, so the emission peaks at 1.40 eV. That relaxation includes its change of +0.06 eV from the first supercell to the larger one in r²SCAN, since that cell changed the two charges' energies unequally. Of the first supercell's 0.40 eV, 0.05 eV is the correction for the cell's size, mostly for the ions' polarisation beyond it. The motion and its forces are only those within the cell. By the forces that set off that motion, the phonons' mean energy is 73 meV, and so the Huang–Rhys factor is 6.3. That makes the band 0.43 eV wide at half its height in the cold, and 0.46 eV at 300 K. The two states' parabolas cross 1.1 eV up, which is the classical barrier to capture without light. Any error in DD-RSH-CAM's gap passes into these energies. Stiff modes rule the phonons' mean energy, so the Huang–Rhys factor is a lower bound. This hybrid's light, as it's calculated here, wasn't checked against measurement."]}, "run_times": ["HSE06 single point, with a search for lower states, in our DFT code (96 atoms): 147 s on 8 vCPUs (AMD EPYC).", "HSE06 relaxation, with a search for lower states, in our DFT code (96 atoms): 65 s on 8 vCPUs (AMD EPYC).", "HSE06 band edges of the host in our DFT code, 2 runs (8 atoms): 6 to 9 s each on 16 vCPUs (AMD EPYC).", "HSE06 relaxation of the host's own cell in our DFT code (8 atoms): 11 s on 8 vCPUs (AMD EPYC).", "HSE06 relaxation, with a search for lower states, in our DFT code, 11 runs (96 atoms): 13 to 24 s each on one H200.", "DD-RSH-CAM single point, with a search for lower states, in our DFT code (96 atoms): 237 s on 8 vCPUs (AMD EPYC).", "DD-RSH-CAM relaxation, with a search for lower states, in our DFT code (96 atoms): 75 s on 8 vCPUs (AMD EPYC).", "DD-RSH-CAM band edges of the host in our DFT code, 2 runs (8 atoms): 7 to 9 s each on 16 vCPUs (AMD EPYC).", "DD-RSH-CAM relaxation of the host's own cell in our DFT code (8 atoms): 19 s on 8 vCPUs (AMD EPYC).", "DD-RSH-CAM relaxation, with a search for lower states, in our DFT code, 11 runs (96 atoms): 18 to 40 s each on one H200.", "HSE06 single point, with a search for lower states, in our DFT code (96 atoms): 8 s on one H200.", "DD-RSH-CAM single point, with a search for lower states, in our DFT code (96 atoms): 10 s on one H200.", "HSE06 single point of a reference in our DFT code, 2 runs (4 atoms): 16 to 28 s each on 8 vCPUs (AMD EPYC).", "r²SCAN single point, with a search for lower states, in our DFT code, 5 runs (96 atoms): 39 to 147 s each on 8 vCPUs (AMD EPYC, Intel Xeon).", "r²SCAN single point of a reference in our DFT code, 2 runs (4 atoms): 3 to 4 s each on 8 vCPUs (AMD EPYC).", "G₀W₀ of the host in our DFT code (8 atoms): 7 s on 16 vCPUs (AMD EPYC).", "G₀W₀ of a doped supercell in our DFT code (96 atoms): 141 s on 16 vCPUs (AMD EPYC)."]}